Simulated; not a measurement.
{"formula": "Lu2SnAt2", "space_group": "R-3m", "property": "spin–orbit splittings at the band edges", "method": {"name": "r²SCAN with spin–orbit coupling", "program": "dft", "known_error": "In our tests on 11 semiconductors with no atom heavier than tellurium, r²SCAN's split-off energies were typically 5% under the measured ones (in Carrier and Wei, arXiv:cond-mat/0403409), while its gaps are usually too narrow, and its spin splittings have had only one test against measurement (Sakano et al., arXiv:1205.3005)."}, "notes": ["The bands, and so the gap, were made self-consistent with spin–orbit coupling, with no atom moved.", "The remaining notes are on the crystal's structure and ground state.", "Nearly all the compounds of At from which the hull is built are copies of like elements' compounds, so a missing competing phase is likelier than usual.", "Spin–orbit coupling, left out unless a result names it, is strong in At. In our r²SCAN tests it raised four astatides' formation energies by 0.2 eV per At atom, lowered KAtF₄'s by as much, and narrowed the astatides' gaps by up to 0.9 eV.", "With spin–orbit coupling a gap in r²SCAN+rVV10 is usually too narrow, so it needn't be nearer the real one than the gap without."], "caution": "The crystal's structure or ground state is in some doubt; see the notes after the results.", "values": {"r²SCAN_gap_without_the_coupling_eV": 0.21, "r²SCAN_gap_with_the_coupling_eV": 0.0}, "structure": {"cell": {"a": 4.329, "c": 32.14}, "sites": [["Lu", "6c", 0, 0, 0.3832], ["Sn", "3a", 0, 0, 0], ["At", "6c", 0, 0, 0.2208]], "relaxed_in": "r²SCAN+rVV10", "starting_structure": "a guess, made by putting other elements into a structure that a learned potential had relaxed, and scaling its cell"}, "ground_state": {"method": "r²SCAN+rVV10", "program": "dft", "energy_above_hull_meV_per_atom": 16, "magnetic_order": "none"}, "notes_on_the_results": {"notes": ["With the coupling any gap is under 0.05 eV in this functional, so there are no band edges to tell of.", "The remaining notes are on the crystal's structure and ground state.", "In r²SCAN+rVV10, a gap as narrow as this crystal's is often half the real one, or less.", "Spin–orbit coupling takes the ground state's density of states at the Fermi level from 0.00 to 0.08 per eV per atom."]}, "run_times": {"this_property": ["r²SCAN single point, 2 runs (5 atoms): 8 s (64 k-points) and 31 s (338 k-points) on 4 vCPUs (Intel Xeon).", "r²SCAN single point with band energies, 2 runs (5 atoms, 147 k-points): 20 s (bands at 33 k-points) and 22 s (bands at 95 k-points) on 4 vCPUs (Intel Xeon).", "r²SCAN+SOC single point with band energies (5 atoms, 100 k-points, with a search for the band edges over many further k-points): 46 s on 16 vCPUs (AMD EPYC).", "Together these used 18 vCPU-minutes."]}}